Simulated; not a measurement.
{"material": "amorphous SiO₂/largely crystalline HfO₂ with an oxide layer of 75% Ta and 25% Cs", "family": "dipole layers between amorphous silica and largely crystalline hafnia", "design": {"dopant": "Ta", "codopant": "Cs", "share": 25}, "added_cations_1e14_per_cm2": {"Cs": 1.81, "Ta": 5.44}, "method": "Learned potentials made this structure. NEP89 quenched the two films, and PET-MAD relaxed them, and then, with every mass set to 25 u, melted the middle of the stack at 5000 K, held it at 3200 K for 4.5 ps, cooled it to 1400 K in 9 ps and then to 100 K, and relaxed it. r²SCAN at 500 eV (PAW, Γ point, dipole correction) then relaxed it for up to 12 steps, towards 0.12 eV/Å. Atoms tagged 0 stayed where the potentials put them, and those tagged 2 moved as one body. The undoped stacks' and crystalline oxides' values were calculated beforehand in the DFT code, with the same PAW files. A threshold shift is the vacuum step of a blank, which is the same stack with a layer of HfO₂, less this stack's.", "check_against_measurements": "This method missed its check: for six elements, differences between mean shifts were 0.32 V off, where 0.25 was allowed and predicting no change gives 0.44. That supports a large change's direction, and not its size. The other quantities are unchecked. No measured shift was compared for Cs.", "limits": "There is no silicon channel, gate metal or fixed charge, and the layer was put at the interface by hand. The potentials have no explicit long-range electrostatics. PET-MAD's energies favour large dipoles more than r²SCAN's do, so it probably exaggerates differences between layers. The slab's free faces can set its gap. The melt's height is fixed by an assumed volume for each oxide, which the added thickness mostly repeats.", "note": "This is one small glass. Its step scatters from glass to glass by 0.6 to 1.2 V, depending on the layer, so only the mean of many is a prediction. A state's shares are as the DFT code divides it among the atoms, and another division would give other shares.", "zero_of_the_shifts": "The blank only adds HfO₂ to HfO₂, which should shift nothing, yet its vacuum step lies 0.26 ± 0.05 V from that of the stack with no layer, for an unknown cause. So the zero of these shifts is unsure by about that much, and those from the blank were mostly more negative than the measured ones.", "threshold_shift_of_all_cells_V": {"mean": -0.837, "standard_error": 0.093, "cells": 128, "mean_from_the_stack_with_no_layer": -0.572}, "r2SCAN": {"vacuum_step_hafnia_less_silica_eV": 0.972, "slab_gap_eV": 3.369, "highest_filled_state_shares": {"Si": 0.0, "O": 0.95, "Hf": 0.05, "Ta": 0.0, "Cs": 0.0}, "lowest_empty_state_shares": {"Si": 0.01, "O": 0.35, "Hf": 0.03, "Ta": 0.61, "Cs": 0.0}, "threshold_shift_V": -1.369, "largest_force_left_eV_per_angstrom": 0.098, "dopants": {"Cs": {"effective_coordination_number": 8.71, "oxygen_bond_angstrom": 3.15, "share_of_its_oxygens_on_Si": 0.62, "share_of_its_oxygens_on_Hf": 0.29}, "Ta": {"effective_coordination_number": 5.06, "oxygen_bond_angstrom": 1.949, "share_of_its_oxygens_on_Si": 0.3, "share_of_its_oxygens_on_Hf": 0.56}}, "Si_O_Si_bridges": 43, "oxygens_on_one_Si": 10, "O_O_bonds": 0}, "structure_from_the_learned_potentials": {"cell_angstrom": [10.5, 10.5, 31.0], "elements": "Si O O Si Si Si Si O O Si Si O Si O O O O O O Si O O Si O O O O Si O Si O Si O O O O O O Si O O O Si O Si O Si Si O Si O Si Si O O Si O O O O O O O Si O Si O O O O O O O O O O Hf O O O O O O Hf Hf O Hf Hf Hf Hf O Hf O O Hf Hf Hf O O O O O O Hf Hf O O O O O O O Hf O O Hf O O O O O Hf O Hf O O O O O O O Hf O Hf O Hf Hf O O O Hf O Hf Hf O O O Ta O O Cs O O O Ta Ta Ta O O O Cs O O O O Ta O Ta", "tags": "111001111100101010001101100110101000101010111000011100101001101101110101111211211211111112111211211121221121112122111221211122121221121121112211111111111111111111111111", "positions_angstrom": [[4.208, 9.554, 16.052], [3.955, 4.072, 10.965], [4.071, 0.276, 11.966], [3.596, 3.694, 6.646], [5.059, 10.08, 8.466], [7.333, 5.84, 13.19], [1.65, 10.129, 14.634], [9.52, 10.414, 12.222], [8.757, 2.428, 13.069], [1.672, 9.024, 11.888], [6.963, 6.134, 8.234], [6.933, 4.547, 8.524], [9.6, 9.398, 10.984], [4.485, 0.013, 5.256], [6.516, 4.81, 14.078], [4.47, 0.942, 7.77], [2.424, 2.447, 12.268], [0.477, 1.61, 7.913], [4.698, 9.013, 7.318], [1.615, 8.083, 7.105], [3.202, 10.323, 15.0], [10.282, 5.78, 9.414], [4.222, 6.594, 6.599], [10.114, 3.582, 11.04], [7.596, 3.475, 10.927], [10.227, 4.294, 7.255], [6.672, 10.283, 8.633], [4.364, 9.306, 11.282], [2.905, 2.378, 16.21], [5.058, 1.201, 6.253], [8.726, 5.059, 12.727], [3.952, 9.093, 5.854], [9.822, 10.309, 9.67], [4.401, 7.62, 5.318], [2.312, 8.982, 5.896], [0.42, 6.954, 7.033], [8.988, 7.904, 16.093], [8.428, 6.353, 7.531], [4.163, 3.09, 9.644], [5.656, 6.439, 7.341], [0.377, 8.363, 11.207], [4.059, 3.789, 8.194], [2.811, 1.174, 11.346], [3.194, 1.805, 9.915], [7.101, 3.2, 9.412], [4.502, 2.638, 5.802], [7.608, 0.792, 7.734], [0.862, 3.185, 7.73], [8.03, 2.126, 8.605], [6.915, 7.655, 10.957], [1.534, 8.963, 13.496], [0.572, 4.629, 10.262], [9.959, 5.845, 7.772], [2.048, 3.235, 6.63], [8.33, 8.408, 11.01], [10.395, 0.1, 8.167], [6.735, 7.191, 9.431], [1.39, 3.783, 9.157], [3.802, 5.15, 5.998], [4.24, 9.621, 9.725], [3.115, 8.324, 11.605], [8.996, 0.065, 7.305], [8.235, 2.166, 18.174], [2.754, 4.054, 12.09], [0.916, 9.347, 7.906], [8.808, 3.63, 11.969], [5.67, 2.519, 9.718], [5.811, 8.706, 11.566], [6.688, 1.162, 6.418], [1.61, 5.045, 11.45], [2.917, 7.122, 7.514], [6.683, 6.28, 11.771], [3.858, 0.154, 21.72], [1.615, 3.539, 21.231], [8.674, 7.637, 19.003], [6.872, 0.378, 25.744], [6.82, 6.598, 18.43], [3.488, 8.289, 16.755], [8.802, 6.154, 24.104], [10.251, 5.42, 20.797], [5.108, 2.231, 18.525], [10.066, 4.114, 23.363], [4.603, 4.373, 15.945], [0.152, 0.861, 19.748], [1.055, 4.097, 19.454], [6.503, 5.632, 20.213], [3.181, 1.749, 18.055], [5.25, 7.124, 21.12], [0.355, 2.497, 22.492], [5.399, 5.954, 24.614], [9.313, 7.608, 21.87], [5.771, 2.278, 22.698], [3.53, 8.061, 19.528], [3.712, 9.546, 24.572], [7.73, 9.302, 20.133], [10.448, 6.044, 22.835], [7.738, 7.732, 23.398], [4.312, 2.859, 21.372], [2.158, 0.242, 19.102], [6.755, 0.335, 19.445], [6.784, 4.956, 25.588], [6.637, 6.842, 16.431], [0.504, 7.655, 23.868], [5.632, 9.997, 24.554], [2.739, 9.47, 20.652], [6.786, 8.54, 21.739], [7.546, 2.821, 23.654], [6.169, 6.362, 22.813], [6.873, 4.474, 18.119], [3.638, 7.978, 22.156], [2.124, 2.617, 23.489], [1.006, 8.492, 21.033], [2.876, 0.689, 23.316], [6.197, 8.025, 24.724], [6.077, 8.11, 19.403], [0.001, 7.176, 19.893], [4.047, 5.404, 21.008], [6.517, 0.41, 22.937], [4.758, 4.241, 23.591], [9.279, 10.238, 21.055], [3.645, 6.686, 25.116], [3.143, 4.256, 22.467], [9.768, 4.404, 18.377], [10.102, 8.989, 17.224], [8.68, 9.412, 24.015], [10.024, 0.946, 23.459], [0.767, 2.296, 18.263], [9.036, 2.541, 25.693], [1.722, 5.98, 19.26], [1.972, 5.78, 23.082], [4.592, 1.432, 24.14], [8.206, 3.552, 19.559], [9.524, 10.238, 18.584], [8.314, 1.07, 24.575], [0.91, 7.909, 18.156], [10.321, 9.465, 22.708], [8.438, 4.197, 24.789], [9.809, 2.584, 20.562], [1.2, 0.673, 21.522], [6.725, 3.058, 20.771], [2.595, 7.813, 23.872], [1.59, 9.744, 23.62], [5.03, 4.021, 19.8], [6.601, 4.259, 16.059], [0.832, 9.699, 15.923], [7.623, 7.27, 13.9], [5.452, 9.073, 15.132], [9.403, 0.84, 13.925], [0.833, 0.869, 13.991], [4.611, 5.955, 18.334], [5.748, 1.895, 13.446], [0.798, 3.803, 15.773], [8.169, 10.025, 14.436], [1.672, 0.047, 11.275], [2.821, 4.16, 15.569], [3.034, 6.905, 18.044], [7.279, 8.436, 15.414], [2.403, 5.725, 16.551], [7.231, 9.877, 16.921], [2.938, 4.504, 13.641], [0.233, 6.425, 14.314], [4.62, 0.2, 17.158], [8.639, 4.251, 15.913], [3.015, 3.57, 18.911], [6.546, 2.27, 16.168], [6.545, 0.998, 17.667], [9.458, 1.558, 15.733], [9.864, 3.138, 16.732]]}, "structure_after_r2SCAN": {"cell_angstrom": [10.5, 10.5, 31.0], "elements": "Si O O Si Si Si Si O O Si Si O Si O O O O O O Si O O Si O O O O Si O Si O Si O O O O O O Si O O O Si O Si O Si Si O Si O Si Si O O Si O O O O O O O Si O Si O O O O O O O O O O Hf O O O O O O Hf Hf O Hf Hf Hf Hf O Hf O O Hf Hf Hf O O O O O O Hf Hf O O O O O O O Hf O O Hf O O O O O Hf O Hf O O O O O O O Hf O Hf O Hf Hf O O O Hf O Hf Hf O O O Ta O O Cs O O O Ta Ta Ta O O O Cs O O O O Ta O Ta", "tags": "111001111100101010001101100110101000101010111000011100101001101101110101111211211211111112111211211121221121112122111221211122121221121121112211111111111111111111111111", "positions_angstrom": [[4.443, 9.867, 16.109], [4.053, 4.209, 10.931], [4.242, 0.431, 11.95], [3.596, 3.694, 6.646], [5.059, 10.08, 8.466], [7.531, 6.072, 13.246], [1.824, 10.372, 14.737], [9.594, 10.602, 12.255], [8.797, 2.621, 13.122], [1.779, 9.184, 12.05], [6.963, 6.134, 8.234], [6.933, 4.547, 8.524], [9.693, 9.53, 11.07], [4.485, 0.013, 5.256], [6.781, 5.041, 14.184], [4.47, 0.942, 7.77], [2.615, 2.611, 12.34], [0.477, 1.61, 7.913], [4.698, 9.013, 7.318], [1.615, 8.083, 7.105], [3.395, 10.581, 15.045], [10.316, 5.798, 9.407], [4.222, 6.594, 6.599], [10.201, 3.644, 11.092], [7.681, 3.585, 10.912], [10.227, 4.294, 7.255], [6.672, 10.283, 8.633], [4.454, 9.434, 11.299], [3.221, 2.721, 16.273], [5.058, 1.201, 6.253], [8.862, 5.252, 12.668], [3.952, 9.093, 5.854], [9.904, 10.359, 9.695], [4.401, 7.62, 5.318], [2.312, 8.982, 5.896], [0.42, 6.954, 7.033], [9.233, 8.203, 16.168], [8.428, 6.353, 7.531], [4.216, 3.159, 9.666], [5.656, 6.439, 7.341], [0.48, 8.522, 11.367], [4.059, 3.789, 8.194], [2.934, 1.314, 11.425], [3.227, 1.904, 9.956], [7.142, 3.222, 9.435], [4.502, 2.638, 5.802], [7.608, 0.792, 7.734], [0.862, 3.185, 7.73], [8.03, 2.126, 8.605], [7.015, 7.767, 10.942], [1.67, 9.136, 13.662], [0.636, 4.67, 10.271], [9.959, 5.845, 7.772], [2.048, 3.235, 6.63], [8.438, 8.511, 10.99], [10.395, 0.1, 8.167], [6.802, 7.187, 9.45], [1.39, 3.783, 9.157], [3.802, 5.15, 5.998], [4.226, 9.653, 9.728], [3.22, 8.482, 11.746], [8.996, 0.065, 7.305], [8.559, 2.465, 18.233], [2.893, 4.222, 12.106], [0.916, 9.347, 7.906], [8.873, 3.777, 11.986], [5.711, 2.549, 9.744], [5.922, 8.854, 11.485], [6.688, 1.162, 6.418], [1.704, 5.13, 11.417], [2.917, 7.122, 7.514], [6.778, 6.476, 11.871], [4.225, 0.538, 21.833], [1.979, 3.954, 21.348], [9.019, 8.004, 19.098], [7.252, 0.778, 25.862], [7.154, 6.948, 18.558], [3.735, 8.618, 16.835], [9.182, 6.554, 24.221], [10.619, 5.798, 20.909], [5.404, 2.532, 18.636], [10.446, 4.514, 23.48], [4.884, 4.672, 15.97], [0.511, 1.196, 19.866], [1.375, 4.442, 19.57], [6.832, 6.0, 20.312], [3.472, 2.104, 18.133], [5.629, 7.486, 21.262], [0.733, 2.898, 22.604], [5.78, 6.354, 24.731], [9.693, 7.986, 21.986], [6.152, 2.683, 22.823], [3.84, 8.44, 19.582], [4.093, 9.946, 24.689], [8.086, 9.687, 20.24], [10.827, 6.437, 22.962], [8.119, 8.132, 23.515], [4.658, 3.236, 21.503], [2.508, 0.604, 19.217], [7.09, 0.698, 19.536], [7.165, 5.356, 25.705], [6.906, 7.1, 16.527], [0.885, 8.055, 23.985], [6.012, 10.397, 24.671], [3.116, 9.842, 20.769], [7.166, 8.925, 21.85], [7.926, 3.221, 23.772], [6.553, 6.749, 22.924], [7.184, 4.807, 18.24], [4.01, 8.365, 22.25], [2.504, 3.017, 23.606], [1.366, 8.9, 21.118], [3.257, 1.089, 23.434], [6.578, 8.425, 24.841], [6.421, 8.464, 19.522], [0.353, 7.552, 20.02], [4.408, 5.778, 21.118], [6.898, 0.81, 23.054], [5.138, 4.641, 23.708], [9.635, 10.609, 21.176], [4.026, 7.086, 25.233], [3.507, 4.646, 22.605], [10.074, 4.712, 18.466], [10.319, 9.277, 17.367], [9.061, 9.812, 24.133], [10.405, 1.346, 23.576], [1.089, 2.622, 18.345], [9.417, 2.941, 25.811], [2.042, 6.326, 19.347], [2.353, 6.18, 23.199], [4.973, 1.832, 24.258], [8.534, 3.84, 19.626], [9.845, 10.584, 18.711], [8.695, 1.47, 24.692], [1.19, 8.245, 18.238], [10.699, 9.866, 22.842], [8.819, 4.597, 24.906], [10.188, 2.951, 20.648], [1.565, 1.074, 21.635], [7.075, 3.431, 20.886], [2.976, 8.213, 23.989], [1.971, 10.144, 23.737], [5.345, 4.357, 19.923], [6.88, 4.608, 16.187], [1.031, 10.05, 16.07], [7.864, 7.493, 13.963], [5.696, 9.364, 15.209], [9.569, 1.081, 13.978], [1.003, 1.062, 13.999], [4.931, 6.302, 18.416], [5.731, 2.066, 13.745], [1.096, 4.065, 15.885], [8.374, 10.276, 14.53], [1.788, 0.196, 11.42], [3.096, 4.495, 15.608], [3.351, 7.243, 18.15], [7.514, 8.675, 15.496], [2.72, 6.032, 16.627], [7.48, 10.154, 17.013], [3.143, 4.748, 13.622], [0.366, 6.575, 14.429], [4.889, 0.538, 17.179], [8.928, 4.56, 16.024], [3.335, 3.907, 19.022], [6.824, 2.616, 16.305], [6.816, 1.302, 17.753], [9.703, 1.89, 15.737], [10.143, 3.421, 16.827]]}, "run_times": ["melt and quench of 2 cells with the learned potential PET-MAD, 64 runs (168 atoms): 2,110 to 6,771 s each on 4 vCPUs (AMD EPYC, Intel Xeon).", "r²SCAN relaxation, 128 runs (168 atoms): 144 to 1,174 s each on 16 vCPUs (AMD EPYC, Intel Xeon).", "HSE06 single point, 4 runs (168 atoms): 467 to 1,101 s each on 16 vCPUs (AMD EPYC)."]}